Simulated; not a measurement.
{"formula": "MoRh5Pt2", "space_group": "Pbam", "property": "Bader charges", "method": {"name": "r²SCAN, with Bader's analysis of the density", "program": "our DFT code", "known_error": "In our tests on over 100 crystals, our DFT code's and VASP's mean charges of an element differed by 0.01 e in the median, and by about 0.3 e at most, in perchlorates, where our DFT code's match a calculation with all the electrons."}, "notes": ["Sites are numbered by element in the order of the structure's list, and are given only where an element's atoms differ by 0.05 e or more.", "A Bader charge is not an oxidation state: in a salt it's usually smaller, and in an alloy it also counts how the atoms share the space.", "Our own script averages the atoms' charges, and gives any maximum of the density on a bond between two like atoms of a non-metal or metalloid to those atoms.", "Electrons between the atoms, as in an electride, count as an atom's unless the density has a maximum there.", "The values leave out spin–orbit coupling."], "structure": {"cell": {"a": 5.412, "b": 10.911, "c": 3.867}, "sites": [["Mo", "2a", 0, 0, 0], ["Rh", "2c", 0, 0.5, 0], ["Rh", "4g", 0.0037, 0.2425, 0], ["Rh", "4h", 0.242, 0.8778, 0.5], ["Pt", "4h", 0.2469, 0.6239, 0.5]], "relaxed_in": "r²SCAN", "starting_structure": "a calculated one from the Alexandria database"}, "values": {"mean_charges_e": {"Mo": 1.16, "Rh": -0.04, "Pt": -0.48}, "charges_of_unlike_sites_e": {"Rh1": -0.07, "Rh2": -0.01, "Rh3": -0.06}, "mean_basin_volumes_Å3": {"Mo": 12.0, "Rh": 14.0, "Pt": 16.2}}, "ground_state": {"method": "r²SCAN", "program": "our DFT code", "energy_above_hull_meV_per_atom": 43, "magnetic_order": "none"}, "run_times": {"this_property": ["Our DFT code, r²SCAN single point with Bader charges (16 atoms, 420 k-points): 29 s on 16 vCPUs (Intel Xeon)."]}}